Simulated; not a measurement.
{"formula": "Ca2OSe", "space_group": "P4/nmm", "property": "band gap under pressure", "method": {"name": "r²SCAN, from cells of slightly less and more volume with the shape and atoms relaxed, at 0 K", "program": "dft", "known_error": "In our tests of r²SCAN on nine mostly stiff crystals without moments, the gap's dE/d ln V was on average 1.0 eV from the measured one and its dE/dP 7 meV per GPa, though a soft crystal's error per GPa can be many times that."}, "notes": ["The remaining notes are on the crystal's structure and ground state.", "The gap in r²SCAN is typically 20 to 30% too narrow, by our tests."], "caution": "Some of these results are doubtful; see the notes after them.", "values": {"gap_slope_with_pressure_meV_per_GPa": -30.4, "gap_slope_with_log_volume_eV": 1.95, "least_direct_gap_slope_with_log_volume_eV": 1.95, "hydrostatic_bulk_modulus_GPa": 64.2}, "structure": {"origin_choice": 2, "cell": {"a": 4.358, "c": 8.685}, "sites": [["Ca", "2a", 0.75, 0.25, 0], ["Ca", "2c", 0.25, 0.25, 0.3396], ["O", "2c", 0.25, 0.25, 0.0841], ["Se", "2c", 0.25, 0.25, 0.684]], "relaxed_in": "r²SCAN", "starting_structure": "a calculated one from the Alexandria database"}, "ground_state": {"method": "r²SCAN", "program": "dft", "energy_above_hull_meV_per_atom": 74, "band_gap_eV": 2.92, "magnetic_order": "none"}, "notes_on_the_results": {"notes": ["With 2% less and more volume (steps of 0.02 in ln V), and the shape and atoms relaxed, the pressure changes by +1.34 and −1.23 GPa, which is a bulk modulus of 64.2 GPa. Each 1% of volume changes a by 0.30% and c by 0.41%.", "The r²SCAN gap changes by −41 meV when squeezed and by +37 meV when stretched, so dE/d ln V is 1.95 eV and dE/dP is −30.4 meV per GPa.", "The gap stays direct, so the least direct gap has nearly the same slope.", "In this method a strain lowers the structure's energy, so it is mechanically unstable, and these results are for it with its symmetry kept."]}, "run_times": {"this_property": ["r²SCAN relaxation in a fixed cell, 5 runs (8 atoms, 216 k-points): from 12 s (1 step) to 22 s (4 steps) on 4 vCPUs (AMD EPYC), summing to 85 s.", "r²SCAN single point with band energies, 3 runs (8 atoms, 64 k-points): from 9 s (bands at 24 k-points) to 9 s (bands at 30 k-points) on 4 vCPUs (AMD EPYC), summing to 27 s.", "Together these used 7.5 vCPU-minutes."]}}